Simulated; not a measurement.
{"formula": "RaMn(AsO4)2", "space_group": "C2/m", "property": "refractive index and optical absorption", "method": {"name": "r²SCAN+U by independent particles, moved to HSE06's gap, without excitons, local fields, phonons or spin–orbit coupling", "program": "dft", "known_error": "We have no test on magnets, and in our tests on 54 other crystals with direct gaps over 1.2 eV, it missed the refractive index measured below the gap by 3% on average."}, "notes": ["In a magnet one shift for all transitions is crude, and those within an ion's own shell, which colour many such crystals, are missing.", "The onsets share the error of HSE06's gap. In our tests on 44 magnetic insulators of 3d metals, HSE06 missed the measured gap, mostly an edge of absorption, by 0.7 eV on average, and was usually too wide.", "The remaining notes are on the crystal's structure and ground state.", "Nearly all the compounds of Ra from which the hull is built are copies of like elements' compounds, so a missing competing phase is likelier than usual.", "In our tests on oxides, the gap in r²SCAN with a U missed measured ones by 0.5 eV on average, and was about as often too wide as too narrow.", "r²SCAN+U can choose the wrong magnetic order, or give one to a crystal that really has none."], "structure": {"cell": {"a": 8.174, "b": 5.351, "c": 7.953, "beta": 95.27}, "sites": [["Ra", "2a", 0, 0, 0], ["Mn", "2c", 0, 0, 0.5], ["As", "4i", 0.3722, 0, 0.6869], ["O", "4i", 0.229, 0, 0.5215], ["O", "4i", 0.318, 0, 0.8835], ["O", "8j", 0.003, 0.2447, 0.3264]], "relaxed_in": "r²SCAN+U (U = 1.7 eV on Mn)", "starting_structure": "a guess, made by putting other elements into another crystal's structure, with its cell estimated from like compounds, by learned potentials and a fit to DFT's volumes"}, "values": {"refractive_index_at_long_wavelengths": 1.92, "electronic_permittivity": 3.69, "refractive_index_at_589_nm": 1.98, "refractive_index_at_589_nm_by_polarisation": {"at 26° from a": 1.96, "along b": 1.98, "at 21° from c": 2.0}, "birefringence_at_long_wavelengths": 0.034, "birefringence_at_589_nm": 0.04, "abbe_number": 21, "onset_of_direct_absorption_at_1_per_μm_eV": 3.99, "onset_above_band_gap_eV": 0.39, "onset_of_direct_absorption_at_10_per_μm_eV": 4.17, "direct_absorption_at_589_nm_per_μm": 0, "efficiency_of_an_ideal_solar_cell_0.5_μm_thick_by_direct_absorption_percent": 0.3}, "ground_state": {"method": "r²SCAN+U", "program": "dft", "energy_above_hull_meV_per_atom": 0, "magnetic_order": "antiferromagnetic"}, "notes_on_the_results": {"notes": ["Every transition is moved up by 1.27 eV, which makes the least direct gap 3.63 eV, as in HSE06. The band gap in HSE06 is 3.60 eV, and without phonons nothing is absorbed between the two.", "The transition across r²SCAN+U's least direct gap is forbidden or nearly so: its Kane energy 2|p|²/m is under 0.01 eV. The first transition at that point whose mean Kane energy is 1 eV or more lies 2.78 eV higher.", "Direct absorption that is under 1 per μm, but can still matter in a thick piece, begins at the least direct gap of 3.63 eV.", "Some polarisation reaches 1 per μm at 3.78 eV, and at 4.14 eV all of them do, a spread of 0.35 eV. The first polarisation lies at 40° from a and the last at 40° from a, 67° apart. In between, the strongest absorption falls back to 0.86 per μm, at 3.88 eV.", "Up to 11 eV, the mean ε₂, smoothed by 0.1 eV, has peaks of 3.9 at 5.2 eV, 3.0 at 6.4 eV and 2.4 at 8.7 eV."]}, "run_times": {"this_property": ["HSE06 single point with band energies (24 atoms, 16 k-points, bands at 5 k-points, spin-polarised): 28 s on 32 vCPUs (AMD EPYC).", "r²SCAN+U single point with independent-particle optics, 2 runs (24 atoms, 120 k-points, spin-polarised): 74 s (1 k-point for the optics, 55 empty bands) and 31 min (94 empty bands, k·p interpolation between the k-points) on 16 vCPUs (AMD EPYC).", "Together these used 8.7 vCPU-hours."]}}